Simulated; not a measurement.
{"material": "amorphous SiO₂/largely crystalline HfO₂ with an oxide layer of 75% B and 25% Sn", "family": "dipole layers between amorphous silica and largely crystalline hafnia", "design": {"dopant": "Sn", "codopant": "B", "share": 75}, "added_cations_1e14_per_cm2": {"B": 5.44, "Sn": 1.81}, "method": "Learned potentials made this structure. NEP89 quenched the two films, and PET-MAD relaxed them, and then, with every mass set to 25 u, melted the middle of the stack at 5000 K, held it at 3200 K for 4.5 ps, cooled it to 1400 K in 9 ps and then to 100 K, and relaxed it. r²SCAN at 500 eV (PAW, Γ point, dipole correction) then relaxed it for up to 12 steps, towards 0.12 eV/Å. Atoms tagged 0 stayed where the potentials put them, and those tagged 2 moved as one body. The undoped stacks' and crystalline oxides' values were calculated beforehand in the DFT code, with the same PAW files. A threshold shift is the vacuum step of a blank, which is the same stack with a layer of HfO₂, less this stack's.", "check_against_measurements": "This method missed its check: for six elements, differences between mean shifts were 0.32 V off, where 0.25 was allowed and predicting no change gives 0.44. That supports a large change's direction, and not its size. The other quantities are unchecked. No measured shift was compared for B. No measured shift was compared for Sn.", "limits": "There is no silicon channel, gate metal or fixed charge, and the layer was put at the interface by hand. The potentials have no explicit long-range electrostatics. PET-MAD's energies favour large dipoles more than r²SCAN's do, so it probably exaggerates differences between layers. The slab's free faces can set its gap. The melt's height is fixed by an assumed volume for each oxide, which the added thickness mostly repeats.", "note": "This is one small glass. Its step scatters from glass to glass by 0.6 to 1.2 V, depending on the layer, so only the mean of many is a prediction. A state's shares are as the DFT code divides it among the atoms, and another division would give other shares.", "zero_of_the_shifts": "The blank only adds HfO₂ to HfO₂, which should shift nothing, yet its vacuum step lies 0.26 ± 0.05 V from that of the stack with no layer, for an unknown cause. So the zero of these shifts is unsure by about that much, and those from the blank were mostly more negative than the measured ones. This layer's mean shift is negative from the blank and positive from the stack with no layer, so the calculation doesn't show which way it moves a threshold.", "threshold_shift_of_all_cells_V": {"mean": -0.013, "standard_error": 0.08, "cells": 111, "mean_from_the_stack_with_no_layer": 0.24}, "r2SCAN": {"vacuum_step_hafnia_less_silica_eV": -2.1, "slab_gap_eV": 4.335, "highest_filled_state_shares": {"Si": 0.0, "O": 0.94, "Hf": 0.05, "B": 0.0, "Sn": 0.0}, "lowest_empty_state_shares": {"Si": 0.0, "O": 0.41, "Hf": 0.57, "B": 0.0, "Sn": 0.01}, "threshold_shift_V": 0.708, "largest_force_left_eV_per_angstrom": 0.255, "dopants": {"B": {"effective_coordination_number": 3.1, "oxygen_bond_angstrom": 1.386, "share_of_its_oxygens_on_Si": 0.17, "share_of_its_oxygens_on_Hf": 0.67}, "Sn": {"effective_coordination_number": 4.45, "oxygen_bond_angstrom": 1.97, "share_of_its_oxygens_on_Si": 0.33, "share_of_its_oxygens_on_Hf": 0.33}}, "Si_O_Si_bridges": 44, "oxygens_on_one_Si": 8, "O_O_bonds": 0}, "structure_from_the_learned_potentials": {"cell_angstrom": [10.5, 10.5, 29.0], "elements": "Si O O O O O O O O O Si Si O Si O O O O O Si O O Si Si Si O O Si O O O O O Si Si Si Si O O O Si O Si O O Si O Si O O O O O O O Si Si O O Si O Si Si O O Si O O O O O Si Hf Hf O Hf Hf O O O Hf O Hf O O O O O O O O O O O Hf Hf O O O O O O O O O O O Hf O O O Hf O Hf Hf O Hf O O Hf O Hf Hf O O Hf O O Hf O O Hf Hf O Hf O O O Hf O Hf O O Hf O B O B Sn O O Sn B O B O O O O O B O O B O", "tags": "010010000000111110100001100110100011110101010110101010110010011000011110111212122212222222211122112221121221121212111212122211122111212111121221111111111111111111111", "positions_angstrom": [[1.001, 0.464, 6.386], [0.978, 9.382, 10.146], [0.733, 9.462, 5.759], [10.414, 1.648, 6.044], [2.703, 9.072, 12.287], [9.079, 9.995, 8.723], [3.467, 5.588, 7.598], [7.79, 6.24, 5.398], [2.524, 7.428, 5.773], [0.857, 7.606, 7.711], [3.625, 1.691, 6.849], [9.263, 5.832, 5.98], [10.252, 2.711, 12.082], [4.009, 8.79, 13.206], [7.449, 2.948, 15.269], [8.117, 4.101, 12.35], [6.173, 5.584, 11.826], [1.061, 4.887, 7.947], [0.702, 0.212, 12.412], [0.24, 6.236, 8.34], [2.949, 3.075, 7.336], [9.174, 3.035, 8.077], [0.988, 7.881, 6.108], [7.68, 5.319, 11.341], [3.46, 2.941, 10.815], [4.939, 6.402, 5.45], [7.831, 2.153, 6.02], [0.725, 1.568, 11.514], [0.194, 6.417, 9.954], [4.55, 7.909, 7.53], [8.13, 1.561, 12.992], [6.599, 3.22, 8.077], [0.977, 0.293, 7.992], [2.572, 4.368, 8.21], [8.642, 2.633, 11.894], [0.087, 10.404, 9.246], [10.288, 6.663, 11.522], [7.206, 9.097, 10.591], [10.41, 6.859, 5.388], [5.137, 8.112, 12.241], [3.802, 6.824, 6.565], [8.04, 2.399, 10.381], [9.294, 2.764, 6.454], [7.848, 4.842, 9.784], [5.089, 1.95, 6.182], [5.648, 8.579, 10.797], [2.892, 3.999, 9.717], [7.906, 3.385, 9.054], [2.252, 1.972, 11.268], [3.947, 0.714, 8.083], [4.841, 10.112, 13.762], [9.305, 6.053, 7.605], [10.473, 1.241, 10.118], [6.349, 5.993, 7.56], [0.49, 5.571, 12.47], [7.011, 1.881, 14.134], [7.565, 9.588, 9.054], [6.233, 4.165, 5.623], [0.212, 8.085, 12.156], [6.339, 5.727, 5.953], [6.504, 0.295, 8.828], [4.963, 0.607, 9.354], [1.19, 9.3, 11.773], [2.498, 0.951, 5.938], [7.126, 8.416, 8.034], [6.422, 2.822, 6.49], [9.533, 4.225, 5.728], [8.667, 6.564, 11.581], [5.554, 7.275, 9.827], [4.667, 1.983, 10.222], [4.672, 9.795, 10.277], [5.906, 7.376, 8.265], [1.97, 2.422, 19.446], [8.659, 2.703, 19.39], [7.376, 6.076, 16.89], [8.744, 6.939, 23.183], [5.232, 2.848, 19.54], [1.741, 8.193, 21.599], [3.714, 1.548, 19.472], [1.744, 0.219, 21.794], [3.493, 9.606, 22.083], [5.243, 8.194, 21.601], [7.09, 10.376, 18.143], [10.496, 5.789, 23.607], [3.493, 2.982, 23.554], [8.744, 5.467, 21.797], [10.494, 8.229, 23.556], [5.242, 2.943, 21.598], [6.989, 2.981, 23.553], [6.993, 8.232, 23.558], [3.495, 0.542, 23.607], [2.906, 7.504, 17.518], [2.257, 3.552, 17.874], [7.007, 9.392, 19.95], [3.494, 4.354, 22.083], [10.494, 9.604, 22.085], [3.156, 10.122, 16.315], [3.664, 6.735, 19.792], [10.494, 2.981, 23.552], [6.992, 0.542, 23.612], [1.744, 2.944, 21.598], [0.067, 1.56, 19.608], [10.433, 4.201, 19.746], [3.494, 5.792, 23.61], [10.046, 6.578, 19.653], [8.743, 8.194, 21.601], [5.245, 0.218, 21.793], [10.405, 10.468, 18.266], [7.041, 3.924, 20.012], [5.242, 5.468, 21.794], [1.52, 5.935, 18.813], [6.993, 9.604, 22.087], [5.164, 3.966, 17.778], [1.745, 6.939, 23.181], [3.491, 5.352, 18.238], [8.479, 3.802, 17.681], [1.113, 6.737, 16.626], [8.742, 0.217, 21.798], [3.585, 7.9, 14.486], [5.244, 1.689, 23.181], [3.526, 4.102, 19.956], [8.743, 1.69, 23.183], [5.243, 6.939, 23.183], [6.992, 5.793, 23.607], [3.374, 9.249, 19.924], [6.581, 4.322, 16.361], [8.662, 9.12, 17.926], [10.494, 0.542, 23.608], [1.745, 1.691, 23.181], [2.6, 5.385, 16.329], [0.007, 9.297, 19.965], [1.852, 7.945, 19.448], [6.992, 4.355, 22.082], [1.587, 0.896, 17.594], [10.494, 4.355, 22.082], [5.215, 6.769, 17.645], [6.761, 1.545, 19.192], [6.022, 8.871, 15.444], [8.725, 7.972, 19.565], [1.746, 5.469, 21.791], [5.058, 8.145, 19.508], [3.49, 8.233, 23.553], [8.743, 2.943, 21.599], [4.222, 8.5, 16.295], [6.715, 0.518, 14.977], [0.86, 5.395, 13.784], [10.331, 3.332, 16.263], [2.476, 0.773, 16.496], [1.786, 3.544, 15.865], [3.795, 3.914, 12.036], [0.565, 6.336, 14.782], [5.345, 4.326, 13.077], [5.872, 9.968, 14.672], [5.33, 9.422, 17.933], [0.151, 5.441, 19.05], [8.786, 1.11, 17.908], [5.726, 2.434, 13.347], [0.712, 8.503, 17.693], [10.229, 5.377, 17.513], [6.983, 6.97, 19.101], [9.677, 4.14, 17.089], [2.618, 1.792, 15.602], [1.518, 4.233, 14.046], [6.588, 6.591, 17.829], [5.44, 4.951, 14.915]]}, "structure_after_r2SCAN": {"cell_angstrom": [10.5, 10.5, 29.0], "elements": "Si O O O O O O O O O Si Si O Si O O O O O Si O O Si Si Si O O Si O O O O O Si Si Si Si O O O Si O Si O O Si O Si O O O O O O O Si Si O O Si O Si Si O O Si O O O O O Si Hf Hf O Hf Hf O O O Hf O Hf O O O O O O O O O O O Hf Hf O O O O O O O O O O O Hf O O O Hf O Hf Hf O Hf O O Hf O Hf Hf O O Hf O O Hf O O Hf Hf O Hf O O O Hf O Hf O O Hf O B O B Sn O O Sn B O B O O O O O B O O B O", "tags": "010010000000111110100001100110100011110101010110101010110010011000011110111212122212222222211122112221121221121212111212122211122111212111121221111111111111111111111", "positions_angstrom": [[1.001, 0.464, 6.386], [0.945, 9.294, 10.136], [0.733, 9.462, 5.759], [10.414, 1.648, 6.044], [2.699, 8.89, 12.265], [9.079, 9.995, 8.723], [3.467, 5.588, 7.598], [7.79, 6.24, 5.398], [2.524, 7.428, 5.773], [0.857, 7.606, 7.711], [3.625, 1.691, 6.849], [9.263, 5.832, 5.98], [10.235, 2.586, 12.089], [3.995, 8.648, 13.199], [7.214, 2.917, 15.07], [8.135, 4.018, 12.343], [6.153, 5.512, 11.918], [1.061, 4.887, 7.947], [0.741, 0.1, 12.404], [0.24, 6.236, 8.34], [2.949, 3.075, 7.336], [9.174, 3.035, 8.077], [0.988, 7.881, 6.108], [7.654, 5.254, 11.386], [3.412, 2.903, 10.797], [4.939, 6.402, 5.45], [7.831, 2.153, 6.02], [0.729, 1.469, 11.519], [0.148, 6.403, 9.947], [4.55, 7.909, 7.53], [8.088, 1.452, 12.906], [6.599, 3.22, 8.077], [0.977, 0.293, 7.992], [2.572, 4.368, 8.21], [8.639, 2.555, 11.854], [0.093, 10.352, 9.233], [10.251, 6.572, 11.518], [7.227, 9.102, 10.591], [10.41, 6.859, 5.388], [5.233, 8.164, 12.264], [3.802, 6.824, 6.565], [8.041, 2.362, 10.344], [9.294, 2.764, 6.454], [7.805, 4.821, 9.817], [5.089, 1.95, 6.182], [5.671, 8.595, 10.788], [2.854, 3.978, 9.718], [7.906, 3.385, 9.054], [2.243, 1.884, 11.238], [3.947, 0.714, 8.083], [4.62, 9.995, 13.919], [9.305, 6.053, 7.605], [10.468, 1.162, 10.132], [6.349, 5.993, 7.56], [0.432, 5.385, 12.369], [6.907, 1.784, 13.958], [7.565, 9.588, 9.054], [6.233, 4.165, 5.623], [0.225, 7.967, 12.182], [6.339, 5.727, 5.953], [6.504, 0.295, 8.828], [4.963, 0.612, 9.349], [1.191, 9.18, 11.753], [2.498, 0.951, 5.938], [7.126, 8.416, 8.034], [6.422, 2.822, 6.49], [9.533, 4.225, 5.728], [8.63, 6.511, 11.628], [5.567, 7.277, 9.838], [4.655, 1.99, 10.212], [4.681, 9.801, 10.283], [5.906, 7.376, 8.265], [1.35, 1.93, 19.356], [8.053, 2.091, 19.275], [6.931, 5.631, 16.959], [8.187, 6.355, 23.104], [4.643, 2.279, 19.434], [1.183, 7.609, 21.52], [3.085, 1.034, 19.401], [1.186, -0.366, 21.715], [2.936, 9.021, 22.004], [4.685, 7.609, 21.522], [6.5, 9.781, 17.895], [9.939, 5.205, 23.528], [2.935, 2.398, 23.475], [8.186, 4.882, 21.718], [9.936, 7.645, 23.477], [4.684, 2.359, 21.519], [6.432, 2.397, 23.474], [6.435, 7.648, 23.48], [2.937, -0.042, 23.528], [2.394, 7.053, 17.389], [1.73, 3.047, 17.776], [6.476, 8.85, 19.847], [2.936, 3.77, 22.004], [9.936, 9.02, 22.006], [2.563, 9.623, 16.195], [3.092, 6.21, 19.696], [9.936, 2.397, 23.473], [6.435, -0.042, 23.533], [1.186, 2.36, 21.519], [-0.526, 0.986, 19.527], [9.981, 3.624, 19.63], [2.936, 5.207, 23.531], [9.336, 5.933, 19.421], [8.185, 7.609, 21.522], [4.688, -0.366, 21.714], [9.837, 9.913, 18.168], [6.484, 3.312, 19.928], [4.685, 4.884, 21.715], [0.957, 5.459, 18.727], [6.435, 9.02, 22.008], [4.642, 3.478, 17.706], [1.187, 6.354, 23.102], [2.954, 4.819, 18.161], [7.999, 3.225, 17.591], [0.597, 6.255, 16.571], [8.185, -0.367, 21.719], [3.71, 7.593, 14.394], [4.686, 1.105, 23.102], [2.966, 3.575, 19.875], [8.185, 1.106, 23.104], [4.685, 6.355, 23.104], [6.434, 5.208, 23.528], [2.811, 8.712, 19.895], [6.149, 3.916, 16.362], [8.1, 8.533, 17.816], [9.936, -0.042, 23.529], [1.187, 1.107, 23.102], [2.094, 4.903, 16.269], [-0.554, 8.715, 19.881], [1.334, 7.454, 19.371], [6.434, 3.771, 22.004], [0.987, 0.383, 17.474], [9.937, 3.771, 22.003], [4.72, 6.292, 17.582], [6.132, 1.007, 18.904], [5.688, 9.161, 15.917], [8.16, 7.43, 19.484], [1.188, 4.885, 21.712], [4.527, 7.586, 19.483], [2.932, 7.648, 23.474], [8.185, 2.359, 21.52], [3.763, 8.125, 16.311], [6.596, 0.464, 14.849], [0.577, 5.052, 13.692], [9.837, 2.711, 16.126], [1.893, 0.284, 16.402], [1.272, 3.072, 15.767], [3.67, 3.886, 12.038], [0.159, 5.935, 14.695], [5.24, 4.218, 13.057], [5.62, 10.019, 14.843], [4.641, 8.929, 18.039], [-0.392, 4.869, 18.911], [8.213, 0.524, 17.798], [5.645, 2.302, 13.106], [0.184, 8.01, 17.61], [9.78, 4.75, 17.35], [6.383, 6.381, 19.174], [9.195, 3.528, 16.956], [2.102, 1.315, 15.536], [1.14, 3.845, 13.967], [6.062, 6.076, 17.871], [5.049, 4.656, 14.936]]}, "run_times": ["melt and quench of 2 cells with the learned potential PET-MAD, 64 runs (165 atoms): 3,891 to 7,274 s each on 4 vCPUs (AMD EPYC).", "r²SCAN relaxation, 127 runs (165 atoms): 132 to 909 s each on 16 vCPUs (AMD EPYC, Intel Xeon).", "HSE06 single point, 4 runs (165 atoms): 714 to 772 s each on 16 vCPUs (Intel Xeon)."]}